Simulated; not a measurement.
{"formula": "Ga2Te3", "space_group": "Cc", "property": "point defect", "of": {"defect": "Te on Ga's site", "site": ["Ga", "4a", 0.0283, 0.2497, 0.5032]}, "method": {"name": "r²SCAN+rVV10 supercell at one k-point, searched from several starting structures in PBEsol, corrected for its size, and set against HSE06's band edges", "program": "VASP 6.6.1, with our DFT code for the band edges and the permittivity, and pydefect 0.10.1 for the correction", "known_error": "This sort of defect wasn't checked systematically, but donors' levels deeper than 0.1 eV were 0.4 eV from measured ones on average, and anion vacancies' 0.6 eV; formation energies were 0.5 eV off for Schottky and Frenkel pairs, nearly all in halides, and a like calculation of neutral oxygen vacancies was 0.8 eV off."}, "notes": ["Charges from +3 to −3 were calculated, in a supercell of 50 atoms whose images lie 11.7 Å apart. There, at one mean-value k-point, away from Γ, VASP relaxed 30 defect structures with PBEsol, and then, with r²SCAN+rVV10, the best at each charge that the defect held. A relaxation stops, often at its first step in the second functional, once it is predicted to gain under 4 meV more in the first or 8 meV in the second, and that gain is counted. One that runs out of steps may have up to 50 meV left. The size correction (after Kumagai and Oba) uses a static permittivity of 12.0 to 15.3 by axis. Of two sites it is on the one that is lowest at a charge of +3, by 0.66 eV in PBEsol. Its other charges were started only there, and on another site its levels may differ.", "The remaining notes are on the crystal's structure and ground state.", "Without spin–orbit coupling, a narrow gap in r²SCAN+rVV10 of a compound of Sb, Te, Hg or Tl can be too wide as well as too narrow.", "With spin–orbit coupling a gap in r²SCAN+rVV10 is usually too narrow, so it needn't be nearer the real one than the gap without."], "caution": "Some of these results are doubtful; see the notes after them.", "values": {"host_band_gap_eV": 1.35, "stable_charges": [1, 0, -1, -2, -3], "transition_levels": [{"charges": "+1/0", "above_valence_band_eV": 0.29, "below_conduction_band_eV": 1.06}, {"charges": "0/-1", "above_valence_band_eV": 0.42, "below_conduction_band_eV": 0.93}, {"charges": "-1/-2", "above_valence_band_eV": 1.23, "below_conduction_band_eV": 0.12}, {"charges": "-2/-3", "above_valence_band_eV": 1.24, "below_conduction_band_eV": 0.11}], "formation_energy_with_fermi_level_at_valence_band_top_eV": {"+1": 1.14, "0": 1.42, "-1": 1.85, "-2": 3.07, "-3": 4.31}, "formation_energy_with_fermi_level_in_mid_gap_eV": 1.17, "growth_for_these_energies": {"favours_the_defect": "most", "chemical_potentials_from_elements_at_0_K_eV": {"Te": -0.05, "Ga": -0.88}, "in_equilibrium_with": ["solid Ga₂Te₅ from the Materials Project"]}, "opposite_growth": {"chemical_potentials_from_elements_at_0_K_eV": {"Te": -0.19, "Ga": -0.67}, "in_equilibrium_with": ["solid Ga₇Te₁₀ from the Materials Project"], "adds_to_formation_energy_eV": 0.35}, "unpaired_electrons": {"+1": 0, "0": 1, "-1": 0, "-2": 1, "-3": 0}, "capture_of_a_carrier": {"charge_before": 0, "captures": "electron", "zero_phonon_line_eV": 0.93, "relaxation_energy_eV": 0.41, "mean_phonon_energy_meV": 15, "huang_rhys_factor": 27.9, "classical_barrier_to_nonradiative_capture_eV": 0.16, "emission_peak_if_radiative_eV": 0.52, "emission_width_at_300_K_eV": 0.35}}, "structure": {"cell": {"a": 7.231, "b": 12.634, "c": 7.21, "beta": 108.83}, "sites": [["Ga", "4a", 0, 0.0866, 0], ["Ga", "4a", 0.0283, 0.2497, 0.5032], ["Te", "4a", 0.1275, 0.4176, 0.3581], ["Te", "4a", 0.1384, 0.2637, 0.8915], ["Te", "4a", 0.1697, 0.0772, 0.3873]], "relaxed_in": "r²SCAN+rVV10", "starting_structure": "a calculated one from the Materials Project"}, "ground_state": {"method": "r²SCAN+rVV10", "program": "our DFT code", "energy_above_hull_meV_per_atom": 0, "magnetic_order": "none"}, "notes_on_the_results": {"notes": ["Aligned by the mean electrostatic potential, HSE06's valence-band top lies 0.21 eV below r²SCAN+rVV10's, and its conduction-band bottom 0.21 eV above r²SCAN+rVV10's, whose gap is 0.93 eV with the supercell's settings. These values leave out spin–orbit coupling, which narrows the ground state's gap by 0.16 eV. Unless it is said below, a deep level stays put while those edges move, so its depth changes by that edge's shift.", "At a charge of +1, it has 4 Te at 2.85 to 3.18 Å, where Ga had 4 Te at 2.57 to 2.68 Å, and lies 0.3 Å off the site, and two Te have formed a bond of 3.13 Å. At a charge of 0, with one unpaired electron and 78% of the atoms' spin on two Te, it has 4 Te at 2.81 to 3.39 Å, where Ga had 4 Te at 2.57 to 2.68 Å, and lies 0.6 Å off the site, and 2 Te atoms have moved 0.6 to 0.7 Å away from the defect's site, and two Te have formed a bond of 3.29 Å. At a charge of −1, it has 3 Te at 2.79 to 3.07 Å, where Ga had 4 Te at 2.57 to 2.68 Å (of which 1 Te is now 3.73 Å away), and lies 0.9 Å off the site. At a charge of −2, with one unpaired electron and 59% of the atoms' spin on two Te, it has 3 Te at 2.76 to 3.33 Å, where Ga had 4 Te at 2.57 to 2.68 Å (of which 1 Te is now 3.78 Å away), and lies 1.3 Å off the site, and one Te atom has moved 0.9 Å away from the defect's site, and two Te have formed a bond of 3.19 Å. At a charge of −3, it has 3 Te at 2.80 to 3.31 Å and 2 Ga at 3.29 to 3.31 Å, where Ga had 4 Te at 2.57 to 2.68 Å (of which 2 Te are now 3.52 to 3.83 Å away), and lies 1.5 Å off the site, and one Te atom has moved 0.9 Å away from the defect's site, and two Te have formed a bond of 3.17 Å.", "At a charge of +3 it or the atoms near it can rearrange, but the best such structure that was found misses being stable by 0.49 eV where it comes nearest: it has 4 Te at 2.85 to 3.22 Å, where Ga had 4 Te at 2.57 to 2.68 Å, and 2 Te atoms have moved 0.5 to 0.7 Å off their sites, and two Te have formed a bond of 2.95 Å.", "At a charge of 0 the defect can capture an electron from the conduction-band bottom, which frees 0.93 eV. The atoms then move, by 7.5 amu^½ Å in mass-weighted distance, and give 0.41 eV to phonons, so the emission peaks at 0.52 eV. Of that relaxation, 0.04 eV is the correction for the cell's size, mostly for the ions' polarisation beyond it. The motion and its forces are only those within the cell. By the forces that set off that motion, the phonons' mean energy is 15 meV, and so the Huang–Rhys factor is 28. That makes the band 0.18 eV wide at half its height in the cold, and 0.35 eV at 300 K. The two states' parabolas cross 0.16 eV up, which is the classical barrier to capture without light. Any error in HSE06's gap passes into these energies. Stiff modes rule the phonons' mean energy, so the Huang–Rhys factor is a lower bound. In our tests in GaN, this method's emission peaks were 0.15 to 0.9 eV too low.", "That near the conduction-band bottom, and at so high a charge, (−1/−2) and (−2/−3) may not lie in the gap at all, given the error of the correction for the cell's size.", "These numbers aren't settled, and are only for information. With the Fermi level at the valence-band top, the formation energy came out at 1.62 eV at a charge of +3 and 1.28 eV at +2.", "The level (−1/−2) lies inside r²SCAN's own conduction band, and would leave the gap if it moved with that edge to HSE06's. The level (−2/−3) lies inside r²SCAN's own conduction band, and would leave the gap if it moved with that edge to HSE06's. The charges 0 and −2 are stable by 0.07 eV at most, which is within this method's error, so they may not all be stable. Only the nearest neighbours are listed, so longer bonds may be left out."]}, "run_times": {"this_property": ["Our DFT code, r²SCAN single point, 2 runs (10 atoms): 14 s (36 k-points) and 27 s (5×5×5 k-mesh) on 4 vCPUs (AMD EPYC).", "Our DFT code, r²SCAN single point with band energies (10 atoms, 36 k-points, bands at 79 k-points): 18 s on 16 vCPUs (AMD EPYC).", "Our DFT code, r²SCAN single point with band energies, 3 runs (10 atoms): from 18 s (4×4×4 k-mesh, bands at 4 k-points) to 26 s (36 k-points, bands at 46 k-points) on 4 vCPUs (AMD EPYC), summing to 68 s.", "Our DFT code, HSE06 single point with band energies (10 atoms, 60 k-points, bands at 5 k-points): 5.0 min on 16 vCPUs (AMD EPYC).", "Our DFT code, r²SCAN DFPT Γ-point phonons, permittivity and Born charges with their ground state (10 atoms, 80 k-points, 6×6×6 k-mesh for the density and further k-points of its own for the field's response): 3.9 min on 16 vCPUs (AMD EPYC).", "pydefect, finite-size charge corrections, 39 runs: 2 to 4 s each on 4 vCPUs, summing to 1.7 min.", "Its runs, timed or not, include those on the perfect crystal, and any on an element, but not those behind its hull of competing phases."]}}